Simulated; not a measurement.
{"formula": "Ti2FeB2", "space_group": "Cmmm", "property": "magnetic ordering temperature, exchange couplings and magnons", "method": {"name": "r²SCAN linear response, with a classical Monte Carlo", "program": "The DFT code and UppASD 6.0.2"}, "notes": ["The spins are turned slightly, with all the electrons free to relax, and the energy is mapped on E = −Σ J e·e over pairs of unit vectors, so a positive J favours parallel spins.", "The Curie–Weiss temperature is much rougher than an ordering temperature, and can have the wrong sign where couplings compete.", "A coupling's neighbours are the number of such pairs that an atom of its first site has, on average.", "The remaining notes are on the crystal's structure and ground state.", "r²SCAN puts the magnetic metals Cr, Fe and Co too low in energy beside many of their compounds, so one that has been made can seem unstable, most of all where that element is among its competing phases.", "r²SCAN can give a metal moments that are too large, or that the real one lacks, and can choose the wrong order."], "caution": "Some of these results are doubtful; see the notes after them.", "structure": {"cell": {"a": 3.021, "b": 10.93, "c": 3.161}, "sites": [["Ti", "4i", 0, 0.1332, 0], ["Fe", "2c", 0.5, 0, 0.5], ["B", "4j", 0, 0.2929, 0.5]], "relaxed_in": "r²SCAN", "starting_structure": "a calculated one from the Open Quantum Materials Database"}, "values": {"neel_temperature_K": 413, "mean_field_temperature_K": 658, "curie_weiss_temperature_K": 601, "model_keeps_the_order": true, "magnon_bandwidth_meV": 369, "fastest_magnon_speed_km_per_s": 24, "mean_spins_by_hirshfeld_partitioning_μB": {"Fe": 1.38}, "chief_couplings": [{"pair": "Fe–Fe", "distance_Å": 3.02, "neighbours": 2, "spins": "parallel", "J_meV": 27.3}, {"pair": "Fe–Fe", "distance_Å": 3.16, "neighbours": 2, "spins": "parallel", "J_meV": 33.9}, {"pair": "Fe–Fe", "distance_Å": 4.37, "neighbours": 4, "spins": "parallel", "J_meV": 1.7}, {"pair": "Fe–Fe", "distance_Å": 5.67, "neighbours": 4, "spins": "opposed", "J_meV": -3.7}, {"pair": "Fe–Fe", "distance_Å": 6.04, "neighbours": 2, "spins": "parallel", "J_meV": 9.2}, {"pair": "Fe–Fe", "distance_Å": 6.32, "neighbours": 2, "spins": "parallel", "J_meV": 10.5}, {"pair": "Fe–Fe", "distance_Å": 6.49, "neighbours": 8, "spins": "opposed", "J_meV": 1.7}]}, "ground_state": {"method": "r²SCAN", "program": "dft", "energy_above_hull_meV_per_atom": 34, "magnetic_order": "antiferromagnetic"}, "notes_on_the_results": {"notes": ["In this calculation it is a metal. The moment on Ti (0.34 μB) counts as induced, and not as a spin. Induced moments are by Hirshfeld's partitioning. The spins of Fe are given the atoms' own moments, by Hirshfeld's partitioning, since the DFT code's figure for the moment that turns with each is much smaller, or of the other sign. The magnons depend on that choice, and are rough.", "All of one atom's couplings add up to: Fe +170 meV. In such a sum each counts as positive where it favours this order. The model fades them out between 12 and 24 Å, and each sum is of the faded ones, though the chief couplings are given whole. In the model, parallel spins lie 7.5 meV per spin above this order, with the structure held.", "In the model this order is stable against every small turn, so no spiral, canting or other order lies lower.", "In one direction its order has next to no stiffness, since its layers or chains are hardly coupled or since couplings cancel, and a lone layer or chain of such spins never quite orders. So the Monte Carlo's figure is only an estimate: the temperature at which the order spreads across the finite sample that was simulated, or across one of its layers. Whether and where the real crystal orders would depend on its anisotropy and on quantum fluctuations, which are left out.", "The magnons are from linear spin-wave theory without anisotropy. The long waves' speed in the slowest direction couldn't be settled. The higher magnons would be broadened by the electrons' spin flips.", "The response is on a k-mesh of 960 points, with a smearing of 0.1 eV.", "A metal's distant couplings converge slowly. In our test on 142 metals of up to 16 atoms, by the force theorem, a k-mesh 1.5 times as fine, with the couplings faded out by 36 Å, changed the mean-field temperature by a median 1%. It changed those stiffnesses and magnon speeds that we would give as values by a median 3%, and one in ten by over 14%, and it reversed the order's stability against small turns in 9 of the metals.", "The remaining notes are on the crystal's structure and ground state.", "Another structure of this formula, one from Alexandria in space group P4/mbm, lies 18 meV per atom below the crystal."]}, "run_times": {"this_property": ["r²SCAN single point (10 atoms, 140 k-points, spin-polarised, light settings): 15 s on 4 vCPUs (Intel Xeon).", "r²SCAN single point with exchange couplings (10 atoms, 960 k-points, spin-polarised): 8.6 min on 8 vCPUs (Intel Xeon).", "UppASD, classical Heisenberg Monte Carlo temperature scan with the model's ground state and spin waves (2 spins and 1,120 couplings per cell, supercells of some thousands of spins): 6.3 min on 4 vCPUs (Intel Xeon).", "Together these used 95 vCPU-minutes."]}}